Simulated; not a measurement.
{"material": "amorphous SiO₂/largely crystalline HfO₂ with an oxide layer of 50% Li and 50% Lu", "family": "dipole layers between amorphous silica and largely crystalline hafnia", "design": {"dopant": "Li", "codopant": "Lu", "share": 50}, "added_cations_1e14_per_cm2": {"Li": 3.63, "Lu": 3.63}, "method": "Learned potentials made this structure. NEP89 quenched the two films, and PET-MAD relaxed them, and then, with every mass set to 25 u, melted the middle of the stack at 5000 K, held it at 3200 K for 4.5 ps, cooled it to 1400 K in 9 ps and then to 100 K, and relaxed it. r²SCAN at 500 eV (PAW, Γ point, dipole correction) then relaxed it for up to 12 steps, towards 0.12 eV/Å. Atoms tagged 0 stayed where the potentials put them, and those tagged 2 moved as one body. The undoped stacks' and crystalline oxides' values were calculated beforehand in the DFT code, with the same PAW files. A threshold shift is the vacuum step of a blank, which is the same stack with a layer of HfO₂, less this stack's.", "check_against_measurements": "This method missed its check: for six elements, differences between mean shifts were 0.32 V off, where 0.25 was allowed and predicting no change gives 0.44. That supports a large change's direction, and not its size. The other quantities are unchecked. No measured shift was compared for Li. No measured shift was compared for Lu.", "limits": "There is no silicon channel, gate metal or fixed charge, and the layer was put at the interface by hand. The potentials have no explicit long-range electrostatics. PET-MAD's energies favour large dipoles more than r²SCAN's do, so it probably exaggerates differences between layers. The slab's free faces can set its gap. The melt's height is fixed by an assumed volume for each oxide, which the added thickness mostly repeats.", "note": "This is one small glass. Its step scatters from glass to glass by 0.6 to 1.2 V, depending on the layer, so only the mean of many is a prediction. A state's shares are as the DFT code divides it among the atoms, and another division would give other shares.", "zero_of_the_shifts": "The blank only adds HfO₂ to HfO₂, which should shift nothing, yet its vacuum step lies 0.26 ± 0.05 V from that of the stack with no layer, for an unknown cause. So the zero of these shifts is unsure by about that much, and those from the blank were mostly more negative than the measured ones.", "threshold_shift_of_all_cells_V": {"mean": -0.632, "standard_error": 0.084, "cells": 128, "mean_from_the_stack_with_no_layer": -0.367}, "r2SCAN": {"vacuum_step_hafnia_less_silica_eV": 0.132, "slab_gap_eV": 3.425, "highest_filled_state_shares": {"Si": 0.05, "O": 0.93, "Hf": 0.0, "Li": 0.02, "Lu": 0.0}, "lowest_empty_state_shares": {"Si": 0.39, "O": 0.58, "Hf": 0.0, "Li": 0.0, "Lu": 0.02}, "threshold_shift_V": -1.524, "largest_force_left_eV_per_angstrom": 0.093, "dopants": {"Li": {"effective_coordination_number": 2.76, "oxygen_bond_angstrom": 1.926, "share_of_its_oxygens_on_Si": 0.33, "share_of_its_oxygens_on_Hf": 0.67}, "Lu": {"effective_coordination_number": 4.42, "oxygen_bond_angstrom": 2.161, "share_of_its_oxygens_on_Si": 0.5, "share_of_its_oxygens_on_Hf": 0.5}}, "Si_O_Si_bridges": 42, "oxygens_on_one_Si": 11, "O_O_bonds": 0}, "structure_from_the_learned_potentials": {"cell_angstrom": [10.5, 10.5, 28.0], "elements": "Si O O O O O O O O O Si Si O Si O O O O O Si O O Si Si Si O O Si O O O O O Si Si Si Si O O O Si O Si O O Si O Si O O O O O O O Si Si O O Si O Si Si O O Si O O O O O Si Hf Hf O Hf Hf O O O Hf O Hf O O O O O O O O O O O Hf Hf O O O O O O O O O O O Hf O O O Hf O Hf Hf O Hf O O Hf O Hf Hf O O Hf O O Hf O O Hf Hf O Hf O O O Hf O Hf O O Hf Li Li Li O Lu Lu Lu Lu O O Li O O O O O", "tags": "0100100000001111101000011001101000111101010101101010101100100110000111101112121222122222222111221122211212211212121112121222111221112121111212211111111111111111", "positions_angstrom": [[1.001, 0.464, 6.098], [2.787, 8.197, 10.723], [0.733, 9.462, 5.471], [10.414, 1.648, 5.756], [3.368, 9.93, 12.516], [9.079, 9.995, 8.435], [3.467, 5.588, 7.31], [7.79, 6.24, 5.11], [2.524, 7.428, 5.485], [0.857, 7.606, 7.423], [3.625, 1.691, 6.562], [9.263, 5.832, 5.693], [1.198, 1.663, 13.639], [3.952, 9.195, 11.229], [6.046, 1.593, 14.486], [6.636, 3.828, 11.58], [7.108, 6.487, 11.527], [1.061, 4.887, 7.66], [3.616, 2.676, 14.487], [0.24, 6.236, 8.053], [2.949, 3.075, 7.048], [9.174, 3.035, 7.79], [0.988, 7.881, 5.82], [7.626, 5.017, 11.065], [2.684, 4.315, 11.082], [4.939, 6.402, 5.162], [7.831, 2.153, 5.732], [2.304, 2.855, 13.462], [10.462, 6.434, 9.635], [4.55, 7.909, 7.242], [5.237, 2.063, 9.95], [6.599, 3.22, 7.79], [0.977, 0.293, 7.704], [2.572, 4.368, 7.923], [6.523, 2.298, 10.953], [0.098, 10.189, 8.898], [0.022, 5.82, 11.173], [7.423, 8.907, 10.263], [10.41, 6.859, 5.1], [5.216, 8.265, 11.749], [3.802, 6.824, 6.277], [7.857, 2.291, 9.968], [9.294, 2.764, 6.166], [7.858, 4.843, 9.466], [5.089, 1.95, 5.894], [6.412, 7.754, 10.825], [1.066, 4.623, 11.121], [7.906, 3.385, 8.767], [2.919, 4.073, 9.45], [3.947, 0.714, 7.795], [5.703, 6.72, 17.776], [9.305, 6.053, 7.317], [3.585, 5.461, 11.638], [6.349, 5.993, 7.272], [0.217, 6.973, 12.259], [6.783, 0.469, 13.52], [7.565, 9.588, 8.766], [6.233, 4.165, 5.335], [0.528, 9.964, 10.348], [6.339, 5.727, 5.665], [6.504, 0.295, 8.54], [5.006, 0.72, 9.048], [4.601, 1.592, 15.206], [2.498, 0.951, 5.65], [7.126, 8.416, 7.747], [6.422, 2.822, 6.203], [9.533, 4.225, 5.44], [9.117, 5.068, 11.717], [5.604, 7.124, 9.535], [2.819, 2.917, 11.921], [4.496, 10.047, 9.991], [5.906, 7.376, 7.977], [1.868, 2.972, 18.761], [8.744, 2.95, 18.785], [8.958, 3.413, 13.935], [8.826, 7.122, 22.471], [5.228, 8.356, 18.765], [1.822, 8.377, 20.887], [3.508, 9.584, 19.249], [1.825, 0.402, 21.081], [3.575, 9.789, 21.37], [5.324, 8.377, 20.889], [9.761, 1.748, 14.236], [0.078, 5.973, 22.895], [3.574, 3.166, 22.842], [8.825, 5.65, 21.085], [0.075, 8.412, 22.843], [5.323, 3.126, 20.885], [7.071, 3.165, 22.841], [7.074, 8.415, 22.846], [3.576, 0.726, 22.895], [3.531, 7.091, 18.957], [3.593, 4.291, 19.192], [8.548, 6.753, 17.664], [3.575, 4.537, 21.37], [0.075, 9.787, 21.373], [1.861, 4.338, 17.232], [2.22, 8.064, 13.969], [0.075, 3.164, 22.84], [7.074, 0.725, 22.9], [1.825, 3.127, 20.885], [7.072, 9.215, 19.216], [9.864, 1.558, 16.127], [3.576, 5.975, 22.898], [1.797, 6.793, 17.118], [8.824, 8.377, 20.889], [5.327, 0.401, 21.081], [0.177, 0.357, 17.5], [5.295, 4.292, 17.144], [5.324, 5.651, 21.082], [5.09, 9.527, 17.188], [7.074, 9.788, 21.375], [1.805, 9.582, 17.234], [1.826, 7.122, 22.469], [5.348, 2.902, 18.642], [1.665, 4.193, 14.092], [7.116, 5.384, 17.208], [8.824, 0.401, 21.086], [8.396, 0.438, 13.667], [5.325, 1.872, 22.469], [10.328, 5.938, 15.527], [8.825, 1.873, 22.47], [5.324, 7.122, 22.471], [7.073, 5.976, 22.895], [7.115, 1.814, 18.471], [3.502, 0.31, 17.531], [10.455, 1.803, 18.877], [0.075, 0.725, 22.896], [1.826, 1.874, 22.469], [0.108, 7.093, 18.979], [0.146, 9.588, 19.265], [1.813, 8.171, 18.724], [7.073, 4.538, 21.37], [0.113, 4.319, 19.225], [0.076, 4.538, 21.37], [7.107, 5.52, 15.228], [7.06, 4.311, 19.198], [8.986, 9.74, 17.302], [8.936, 8.399, 18.747], [1.828, 5.652, 21.079], [0.012, 5.637, 17.559], [3.571, 8.416, 22.841], [8.824, 3.126, 20.887], [3.677, 5.675, 17.523], [5.252, 5.024, 14.947], [7.132, 0.041, 17.616], [3.819, 6.678, 10.4], [6.533, 1.106, 11.998], [4.159, 8.914, 14.399], [1.399, 8.771, 12.184], [1.882, 6.205, 14.85], [8.883, 5.389, 14.168], [8.886, 4.19, 17.228], [3.894, 6.179, 15.563], [1.815, 3.061, 15.88], [3.648, 1.758, 19.014], [3.709, 0.228, 15.297], [6.081, 9.582, 13.821], [1.894, 1.642, 17.173], [4.821, 1.829, 16.801]]}, "structure_after_r2SCAN": {"cell_angstrom": [10.5, 10.5, 28.0], "elements": "Si O O O O O O O O O Si Si O Si O O O O O Si O O Si Si Si O O Si O O O O O Si Si Si Si O O O Si O Si O O Si O Si O O O O O O O Si Si O O Si O Si Si O O Si O O O O O Si Hf Hf O Hf Hf O O O Hf O Hf O O O O O O O O O O O Hf Hf O O O O O O O O O O O Hf O O O Hf O Hf Hf O Hf O O Hf O Hf Hf O O Hf O O Hf O O Hf Hf O Hf O O O Hf O Hf O O Hf Li Li Li O Lu Lu Lu Lu O O Li O O O O O", "tags": "0100100000001111101000011001101000111101010101101010101100100110000111101112121222122222222111221122211212211212121112121222111221112121111212211111111111111111", "positions_angstrom": [[1.001, 0.464, 6.098], [2.817, 8.266, 10.885], [0.733, 9.462, 5.471], [10.414, 1.648, 5.756], [3.425, 10.106, 12.547], [9.079, 9.995, 8.435], [3.467, 5.588, 7.31], [7.79, 6.24, 5.11], [2.524, 7.428, 5.485], [0.857, 7.606, 7.423], [3.625, 1.691, 6.562], [9.263, 5.832, 5.693], [1.162, 2.125, 13.865], [4.012, 9.277, 11.335], [6.055, 1.887, 14.408], [6.728, 3.835, 11.582], [7.162, 6.506, 11.527], [1.061, 4.887, 7.66], [3.719, 3.142, 14.459], [0.24, 6.236, 8.053], [2.949, 3.075, 7.048], [9.174, 3.035, 7.79], [0.988, 7.881, 5.82], [7.698, 5.035, 11.06], [2.81, 4.425, 11.044], [4.939, 6.402, 5.162], [7.831, 2.153, 5.732], [2.331, 3.233, 13.544], [10.457, 6.53, 9.61], [4.55, 7.909, 7.242], [5.241, 2.075, 9.949], [6.599, 3.22, 7.79], [0.977, 0.293, 7.704], [2.572, 4.368, 7.923], [6.533, 2.316, 10.95], [0.078, 10.264, 8.918], [0.069, 6.024, 11.18], [7.468, 8.905, 10.258], [10.41, 6.859, 5.1], [5.304, 8.35, 11.794], [3.802, 6.824, 6.277], [7.86, 2.278, 9.951], [9.294, 2.764, 6.166], [7.87, 4.846, 9.452], [5.089, 1.95, 5.894], [6.437, 7.775, 10.84], [1.283, 5.015, 11.174], [7.906, 3.385, 8.767], [2.853, 4.002, 9.437], [3.947, 0.714, 7.795], [5.686, 7.156, 17.843], [9.305, 6.053, 7.317], [3.954, 5.422, 11.394], [6.349, 5.993, 7.272], [0.11, 7.222, 12.246], [6.773, 0.661, 13.574], [7.565, 9.588, 8.766], [6.233, 4.165, 5.335], [0.517, 10.128, 10.375], [6.339, 5.727, 5.665], [6.504, 0.295, 8.54], [5.004, 0.717, 9.064], [4.629, 1.992, 15.157], [2.498, 0.951, 5.65], [7.126, 8.416, 7.747], [6.422, 2.822, 6.203], [9.533, 4.225, 5.44], [9.221, 5.142, 11.63], [5.623, 7.165, 9.542], [2.753, 3.093, 11.978], [4.504, 10.034, 9.997], [5.906, 7.376, 7.977], [1.861, 3.499, 18.704], [8.745, 3.468, 18.759], [8.934, 3.862, 13.963], [8.803, 7.666, 22.418], [5.186, 8.849, 18.709], [1.8, 8.92, 20.834], [3.516, 10.137, 19.185], [1.803, 0.945, 21.029], [3.552, 10.332, 21.318], [5.302, 8.92, 20.836], [9.673, 2.169, 14.272], [0.056, 6.516, 22.842], [3.552, 3.709, 22.789], [8.803, 6.193, 21.032], [0.052, 8.956, 22.791], [5.301, 3.669, 20.833], [7.048, 3.708, 22.788], [7.052, 8.958, 22.794], [3.554, 1.269, 22.842], [3.509, 7.61, 18.979], [3.572, 4.818, 19.136], [8.504, 7.268, 17.642], [3.553, 5.081, 21.318], [0.052, 10.33, 21.32], [1.809, 4.827, 17.146], [2.141, 8.438, 14.102], [0.053, 3.707, 22.787], [7.052, 1.268, 22.847], [1.803, 3.67, 20.833], [7.014, 9.772, 19.096], [9.791, 2.124, 16.167], [3.553, 6.518, 22.845], [1.798, 7.27, 17.144], [8.802, 8.92, 20.836], [5.304, 0.944, 21.028], [0.153, 0.867, 17.493], [5.271, 4.76, 17.072], [5.301, 6.195, 21.029], [4.736, 9.681, 16.959], [7.052, 10.331, 21.322], [1.743, 10.076, 17.192], [1.804, 7.665, 22.416], [5.348, 3.393, 18.592], [1.731, 4.634, 14.058], [7.11, 5.868, 17.173], [8.802, 0.944, 21.033], [8.387, 0.745, 13.745], [5.303, 2.416, 22.416], [10.285, 6.4, 15.507], [8.802, 2.416, 22.418], [5.302, 7.666, 22.418], [7.051, 6.519, 22.842], [7.125, 2.324, 18.462], [3.437, 0.808, 17.443], [10.455, 2.332, 18.861], [0.053, 1.268, 22.843], [1.804, 2.417, 22.416], [0.069, 7.638, 18.942], [0.11, 10.124, 19.22], [1.79, 8.686, 18.697], [7.051, 5.082, 21.318], [0.096, 4.854, 19.181], [0.054, 5.081, 21.317], [7.103, 6.0, 15.194], [7.038, 4.821, 19.139], [8.983, 10.24, 17.234], [8.895, 8.921, 18.7], [1.805, 6.195, 21.026], [-0.041, 6.161, 17.556], [3.548, 8.959, 22.788], [8.802, 3.67, 20.834], [3.703, 6.204, 17.546], [5.236, 5.493, 14.98], [7.294, 0.641, 17.587], [3.824, 6.822, 10.365], [6.535, 1.116, 11.989], [4.159, 9.174, 14.75], [1.412, 9.026, 12.262], [1.871, 6.578, 14.957], [8.871, 5.875, 14.102], [8.871, 4.709, 17.206], [3.948, 6.792, 15.574], [1.42, 3.502, 15.869], [3.633, 2.293, 18.92], [3.65, 0.7, 15.24], [6.069, 9.803, 13.991], [1.857, 2.131, 17.131], [4.922, 2.188, 16.757]]}, "run_times": ["melt and quench of 2 cells with the learned potential PET-MAD, 64 runs (160 atoms): 1,886 to 5,383 s each on 4 vCPUs (AMD EPYC, Intel Xeon).", "r²SCAN relaxation, 128 runs (160 atoms): 102 to 1,441 s each on 16 vCPUs (AMD EPYC, Intel Xeon).", "HSE06 single point, 4 runs (160 atoms): 375 to 519 s each on 16 vCPUs (AMD EPYC)."]}